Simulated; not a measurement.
{"formula": "Cs2TiF6", "space_group": "Fm-3m", "property": "refractive index and optical absorption", "method": {"name": "r²SCAN by independent particles, moved to HSE06's gap, without excitons, local fields, phonons or spin–orbit coupling", "program": "dft", "known_error": "In our tests on 54 crystals with direct gaps over 1.2 eV, it missed the refractive index measured below the gap by 3% on average, while Abbe numbers were about a quarter too high, and absorption near the edge was often only half the measured."}, "notes": ["The onsets share the error of HSE06's gap. We have no test on such crystals, and in our tests on other compounds of early transition metals HSE06 was usually wider than the measured gap, mostly an edge of absorption, by 0.4 to 1.0 eV.", "The remaining notes are on the crystal's structure and ground state.", "The gap of a halide in r²SCAN is typically 25 to 35% too narrow, by our tests."], "values": {"refractive_index_at_long_wavelengths": 1.5, "electronic_permittivity": 2.25, "refractive_index_at_589_nm": 1.51, "abbe_number": 63, "onset_of_direct_absorption_at_1_per_μm_eV": 7.38, "onset_above_band_gap_eV": 0.03, "onset_of_direct_absorption_at_10_per_μm_eV": 7.61, "direct_absorption_at_589_nm_per_μm": 0, "efficiency_of_an_ideal_solar_cell_0.5_μm_thick_by_direct_absorption_percent": 0.0}, "structure": {"cell": {"a": 9.034}, "sites": [["Cs", "8c", 0.25, 0.25, 0.25], ["Ti", "4a", 0, 0, 0], ["F", "24e", 0.2074, 0, 0]], "relaxed_in": "r²SCAN", "starting_structure": "a calculated one from the Materials Cloud three-dimensional crystals database, as copied in the data set Massive Atomic Diversity"}, "ground_state": {"method": "r²SCAN", "program": "dft", "energy_above_hull_meV_per_atom": 7, "magnetic_order": "none"}, "notes_on_the_results": {"notes": ["Every transition is moved up by 1.67 eV, which makes the least direct gap 7.36 eV, as in HSE06. That is also its band gap, to within 0.02 eV.", "The transition across r²SCAN's least direct gap, at X, is forbidden or nearly so: its Kane energy 2|p|²/m is under 0.01 eV. The first transition at that point whose mean Kane energy is 1 eV or more lies 0.52 eV higher.", "Up to 14 eV, the mean ε₂, smoothed by 0.1 eV, has 5 peaks, of which the lowest in energy and the most prominent are 5.4 at 8.0 eV, 1.0 at 8.7 eV, 4.1 at 10.4 eV and 4.0 at 11.3 eV.", "The remaining notes are on the crystal's structure and ground state.", "The crystal lies 7 meV per atom above another structure of this formula, a measured one (COD 1567265) in space group P-3m1."]}, "run_times": {"this_property": ["HSE06 single point with band energies (9 atoms, 3×3×3 k-mesh, bands at 3 k-points): 11 s on 16 vCPUs (AMD EPYC).", "r²SCAN single point with independent-particle optics, 2 runs (9 atoms, 5×5×5 k-mesh): 6 s (1 k-point for the optics, 29 empty bands) and 57 s (44 empty bands, k·p interpolation between the k-points) on 4 vCPUs (AMD EPYC).", "Together these used 7.1 vCPU-minutes."]}}